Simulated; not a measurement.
{"formula": "Ta3WCr8", "space_group": "P3m1", "property": "orbital make-up of the electronic states", "method": {"name": "r²SCAN, with Löwdin's projections of the states", "program": "our DFT code", "known_error": "In our tests on 61 crystals, our DFT code and VASP agreed within 0.05 eV on a centre and 1 point on a share nine times in ten, but another choice of orbitals often changes a share by 10 to 60% of itself, and typically moves a centre by 0.1 eV, or by 0.3 for an early metal's d and 0.7 for a metal's p."}, "notes": ["Our DFT code projects the states on free atoms' orbitals, made orthogonal by Löwdin's method, and our own script averages over energy, so counts and shares are approximate.", "A shell's centre is the mean energy of the middle 80% of its filled states, over all its element's atoms, and its marks are the means around their 10% and 90% points. Its count includes its share of the bonds, so a formally empty shell has one too.", "Energies are from the Fermi level, and states are counted down to −17 eV. A shell may have gaps between its marks, so its centre is a mean and needn't be a level. Weight in a distant band can pull a mark far out, and the centre too.", "Densities of states are of both spins, and are converged to about 5%, except beside narrow peaks and in dips. Those at the Fermi level are averaged over about 0.1 eV, so beside a steep edge they take in its tail.", "The rest of the states lies in shells that aren't named, such as most elements' outer s, or in no orbital, as between the atoms. Most metals' empty p shells aren't projected on, so their neighbours' counts and shares take in part of that weight.", "These states are calculated without spin–orbit coupling, which would split Ta 5d and W 5d.", "The remaining notes are on the crystal's structure and ground state.", "r²SCAN puts the magnetic metals Cr, Fe and Co too low in energy beside many of their compounds, so one that has been made can seem unstable, most of all where that element is among its competing phases."], "structure": {"cell": {"a": 4.849, "c": 7.947}, "sites": [["Ta", "1a", 0, 0, 0], ["Ta", "1a", 0, 0, 0.3829], ["Ta", "1b", "1/3", "2/3", 0.5053], ["W", "1b", "1/3", "2/3", 0.8854], ["Cr", "1c", "2/3", "1/3", 0.4444], ["Cr", "1c", "2/3", "1/3", 0.9418], ["Cr", "3d", 0.4965, 0.5035, 0.1919], ["Cr", "3d", 0.8365, 0.1635, 0.6946]], "relaxed_in": "r²SCAN", "starting_structure": "a calculated one from the Alexandria database"}, "values": {"filled_shells": {"Ta 5d": {"electrons_per_atom": 3.9, "centre_eV": -2.55, "lower_mark_eV": -4.5, "upper_mark_eV": -1.0}, "W 5d": {"electrons_per_atom": 4.9, "centre_eV": -2.73, "lower_mark_eV": -4.5, "upper_mark_eV": -1.1}, "Cr 3d": {"electrons_per_atom": 5.2, "centre_eV": -2.2, "lower_mark_eV": -4.2, "upper_mark_eV": -0.7}}, "states_at_the_fermi_level_per_eV_per_atom": 0.93, "mean_states_per_eV_per_atom_in_ranges_from_the_fermi_level": {"−1.5 to 0 eV": 0.83, "−0.3 to 0 eV": 0.79, "0 to 0.3 eV": 1.24, "0 to 1.5 eV": 1.26}, "shares_at_the_fermi_level_percent": {"Cr 3d": 69, "Ta 5d": 17, "W 5d": 8, "the rest": 6}, "states_at_the_fermi_level_per_eV_per_atom_of_its_element": {"Ta 5d": 0.62, "W 5d": 0.94, "Cr 3d": 0.96}}, "ground_state": {"method": "r²SCAN", "program": "our DFT code", "energy_above_hull_meV_per_atom": 147, "magnetic_order": "none"}, "notes_on_the_results": {"notes": ["Within 1.5 eV of the Fermi level the density of states, per eV and atom and averaged over about 0.1 eV, is highest (1.74) at +1.35 eV. Within 1.5 eV of the Fermi level it is lowest (0.55) at −0.80 eV."]}, "run_times": {"this_property": ["Our DFT code, r²SCAN single point with density of states (12 atoms, 405 k-points, 2,304-point k-mesh for the density of states): 51 s on 16 vCPUs (AMD EPYC)."]}}